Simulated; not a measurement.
{"formula": "Hf2NbZn3", "space_group": "P4/mmm", "property": "relaxed structure and formation energy", "method": {"name": "r²SCAN", "program": "dft", "known_error": "On alloys and other crystals with few anions or none in our tests, it missed measured formation enthalpies by 0.05 eV per atom and volumes by 1.5% on average. Its competing phases and elements may have used any of our builds. Put on one zero, their energies agreed within 0.13 meV per atom in nine of ten, but about one magnetic run in fifty ended in another state."}, "notes": ["A learned potential took the relaxation's first steps, and DFT finished it. No distortion of lower symmetry was looked for, except any that an order of spins or orbitals brings, so the crystal may be unstable against one.", "The values with spin–orbit coupling rest on a further run, with no atom moved and the spins started along c. All the others leave it out.", "The hull is built from a list of measured and predicted phases of these elements, in the same method. Most of those were relaxed by a learned potential and then loosely by DFT, which in a few left the potential's cell as it was.", "In our tests the cohesive energies of 22 transition metals missed by 0.4 eV per atom on average, and a compound carries its elements' errors in proportion.", "The states at the Fermi level are averaged over about 0.1 eV.", "A label such as Zn1 counts that element's sites, in the structure's order.", "The formation energy is relative to hcp Hf, bcc Nb and hcp Zn.", "Our list of phases has no other structure of this formula, so none was compared."], "caution": "Some of these results are doubtful; see the notes after them.", "structure": {"cell": {"a": 3.351, "c": 9.142}, "sites": [["Hf", "2g", 0, 0, 0.3263], ["Nb", "1a", 0, 0, 0], ["Zn", "1d", 0.5, 0.5, 0.5], ["Zn", "2h", 0.5, 0.5, 0.1571]], "relaxed_in": "r²SCAN", "before_relaxation": {"source": "a calculated one from the Alexandria database", "space_group": "P4/mmm", "cell": {"a": 3.422, "c": 8.959}, "sites": [["Hf", "2g", 0, 0, 0.324], ["Nb", "1a", 0, 0, 0], ["Zn", "1d", 0.5, 0.5, 0.5], ["Zn", "2h", 0.5, 0.5, 0.1553]]}}, "values": {"formation_energy_eV_per_atom": -0.137, "energy_above_hull_meV_per_atom": 90, "cohesive_energy_eV_per_atom": 4.07, "band_gap_eV": 0.0, "states_at_fermi_level_per_eV_per_atom": 0.3, "unenhanced_sommerfeld_coefficient_mJ_per_K2_per_mol_of_atoms": 0.71, "density_g_per_cm3": 10.45, "volume_Å3_per_atom": 17.11, "magnetic_order": "antiferromagnetic", "kind_of_order_is_decided_in_this_method": true, "net_moment_μB_per_formula_unit": 0.0, "formation_energy_with_spin_orbit_eV_per_atom": -0.138, "band_gap_with_spin_orbit_eV": 0.0, "states_at_fermi_level_with_spin_orbit_per_eV_per_atom": 0.3, "dimensions_of_bonding": 3, "is_polar": false, "nearest_neighbours_Å": {"Nb–Zn": 2.77, "Hf–Zn": 2.83}, "neighbours": {"Hf": "8 Zn (4 at 2.83 and 4 at 2.85 Å), 1 Nb at 2.98 Å and 5 Hf (1 at 3.18 and 4 at 3.35 Å)", "Nb": "8 Zn at 2.77 Å, 2 Hf at 2.98 Å and 4 Nb at 3.35 Å", "Zn1": "8 Hf at 2.85 Å and 2 Zn at 3.13 Å", "Zn2": "4 Nb at 2.77 Å, 4 Hf at 2.83 Å and 2 Zn at 2.87 and 3.13 Å"}, "lowest_mixture_of_other_formulas": [{"formula": "Hf6Zn7", "space_group": "R-3m", "share_of_atoms": 0.451, "formation_energy_eV_per_atom": -0.256, "structure_is_from": "OQMD"}, {"formula": "Nb6Zn7", "space_group": "R-3m", "share_of_atoms": 0.361, "formation_energy_eV_per_atom": -0.204, "structure_is_from": "the Materials Project"}, {"formula": "Hf2Zn", "space_group": "I4/mmm", "share_of_atoms": 0.188, "formation_energy_eV_per_atom": -0.202, "structure_is_from": "the Materials Project"}], "energy_above_that_mixture_meV_per_atom": 90}, "notes_on_the_results": {"notes": ["Only some starts reach its moments, and DFT often gives such a metal moments that the real one lacks, so this one's may not be real."]}, "run_times": {"relaxation_and_ground_state": ["The learned potential PET-MAD, first guess at the structure, which DFT may not use (6 atoms): 10 s on 4 vCPUs (AMD EPYC).", "r²SCAN single point, 14 runs: from 9 s (6 atoms, 400 k-points, light settings) to 51 s (12 atoms, 200 k-points, spin-polarised, light settings) on 4 vCPUs (Intel Xeon), summing to 5.6 min.", "r²SCAN single point (12 atoms, 512 k-points, spin-polarised): 13 s on 16 vCPUs (Intel Xeon).", "r²SCAN relaxation (6 atoms, 384 k-points, 6 steps): 19 s on 4 vCPUs (Intel Xeon).", "r²SCAN relaxation (12 atoms, 243 k-points, spin-polarised, 7 steps): 17 s on 16 vCPUs (Intel Xeon).", "r²SCAN single point with band energies (12 atoms, 512 k-points, bands at 127 k-points, spin-polarised): 29 s on 16 vCPUs (Intel Xeon).", "r²SCAN single point with density of states (12 atoms, 147 k-points, 1,176-point k-mesh for the density of states, spin-polarised): 29 s on 16 vCPUs (Intel Xeon).", "r²SCAN+SOC single point with density of states (12 atoms, 147 k-points, 1,176-point k-mesh for the density of states): 87 s on 16 vCPUs (Intel Xeon).", "Together these used 71 vCPU-minutes."]}}